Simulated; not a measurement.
{"property": "adsorption energy", "adsorbate": "O2", "adsorbate_name": "oxygen", "adsorbate_formula": "O2", "surface": "bare bixbyite Y₂O₃(111)", "series": ["Adsorption of light diatomic gases on bare bixbyite Y₂O₃(111), changing the molecule", "Adsorption of oxidants on bare bixbyite Y₂O₃(111), changing the oxidant", "Adsorption of O2 on bare oxides, changing the oxide", "Adsorption of O2 on bixbyite Y₂O₃(111), changing how the surface is ended"], "definition": "The energy of the slab with one adsorbate, less those of the relaxed clean slab and the free adsorbate, so that a negative one means binding. It has no zero-point, thermal or spin–orbit term.", "method": "Plane-wave PAW DFT, with a dipole correction and Gaussian smearing of 0.01 eV, extrapolated to none. r²SCAN+rVV10 relaxed the slabs at a cutoff of 570 eV with the Γ point. rev-vdW-DF2, RPBE-D3, HSE06-D3 and ωB97M-V are self-consistent single points on those structures, at 510 eV (570 for ωB97M-V). D3 is the dftd3 library's, with zero damping for RPBE and Becke–Johnson damping for HSE06. The free adsorbate is in a box, at Γ. The DFT code's cutoffs are the middle of a smooth edge, and its single points have its search for lower electronic states. Its runs with the adsorbate are spin-polarised, with a free moment.", "slab": "The slab was cut from the bulk crystal, with 3 trilayers, of which the lowest is held. Its back is bare and relaxed. Its cell has 72 O and 48 Y, and one adsorbate on one side, which is 0.52 per nm².", "search": "The learned potential PET-MAD with D3 proposed poses from 80 starts and 24 further moves. DFT took a few steps in 21 trials, starting with 0 or 2 unpaired electrons, and went on to relax 5. The search was for the whole molecule, and didn't look for its reactions, whose products may lie much lower. Starts were put in contact, so a barrier may lie between the gas and a structure here.", "known_errors": "Against 25 measured energies of small molecules on bare MgO, TiO₂ and ZnO, r²SCAN+rVV10 passed our check. It missed them by 0.12 eV on average (20% of their mean), always binding too strongly, and changes between like cases by 0.08 eV (23%). The other methods' errors in the energies were 9% in rev-vdW-DF2, 17% in RPBE-D3, 24% in HSE06-D3 and 19% in ωB97M-V. None of those adsorbates was a radical or a reactive fragment, so this case counts as unchecked. In 76 adsorptions of molecules on silicon and, less often, its oxide and nitride, mostly weak ones, the mean differences from our values corrected to CCSD(T) were 8% (0.05 eV) for r²SCAN+rVV10, 10% for rev-vdW-DF2, 12% for ωB97M-V, 15% for RPBE-D3 and 17% for HSE06-D3. In 70 random cases, two searches that were at least as thorough as this one differed by over 0.05 eV in five (by up to 1.2 eV, or about 50%), and in a sixth only one of them found a minimum with the molecule whole. So a lower structure is missed in a few per cent or more. In 25 cases, 1.3 to 2 times the area moved the energy by 0.02 eV on average (1%), and 0.19 at most. In 27 cases on nine crystalline faces, a slab half as thick again moved it by 0.01 eV on average (1%) and 0.08 at most, but on rutile TiO₂(110) the thickness moved it by up to 0.3 eV (12%).", "adsorption_energy_eV": {"r²SCAN+rVV10": -0.34, "rev-vdW-DF2": -0.35, "RPBE-D3": -0.18, "HSE06-D3": -0.1, "ωB97M-V": -0.12}, "agreement": "The 5 functionals agree on the sign. They span 0.25 eV, or 74% of r²SCAN+rVV10's value.", "in_r²SCAN+rVV10": {"geometry": {"about": "A bond here is a distance within 0.4 Å of the sum of two covalent radii, or 0.3 Å with H.", "binding": "2 of its O are each bonded to 1 Y of the surface.", "bonds_to_the_surface": {"adsorbate O to surface Y (which had bonds to 5 O)": {"ang": [2.71, 2.76], "bond_index_ICOBI": [0.13, 0.12]}}, "height_of_its_lowest_O_over_the_outermost_O_ang": 1.04, "its_most_changed_bonds_free_and_adsorbed_ang": {"O–O": [[1.205, 1.226]]}, "largest_move_in_the_slab_but_for_H_ang": {"O": 0.04}, "shortest_distance_to_its_periodic_images_ang": 13.82}, "parts_of_the_energy_eV": {"straining_the_slab": 0.03, "straining_the_adsorbate": 0.02, "joining_the_two_in_those_shapes": -0.39}, "rVV10's_term_within_the_whole_eV": -0.13, "bader_charges_e": {"net_on_the_adsorbate's_atoms": -0.18, "at_its_closest_bonds_before_and_after": {"adsorbate O": [0.0, -0.06], "surface Y (which had bonds to 5 O)": [2.18, 2.19]}}, "dipole_of_the_free_adsorbate_debye": 0.0, "shift_of_the_vacuum_level_on_adsorption_eV": 0.02, "moments_muB": {"free_adsorbate": 2.0, "clean_slab": 0.0, "slab_with_the_adsorbate": 2.0, "of_which_on_the_adsorbate_by_hirshfeld": 1.78}, "vibrations": {"about": "Harmonic and unscaled. The slab is fixed but for atoms bonded to the adsorbate (unless 6.5 or more times as heavy as their partner), so some modes are partly the slab's. The zero-point change is with all of it fixed. The adsorbed list has only modes with over 12% of their kinetic energy on the adsorbate. Modes against the surface are rough, and those under 100 cm⁻¹ aren't listed.", "free_per_cm": [1627], "adsorbed_per_cm": [1427, 183, 163, 112], "change_of_zero_point_energy_on_adsorption_eV": 0.02}, "other_relaxed_structures": [{"binding": "1 of its O is bonded to 1 Y of the surface.", "closest_bonds": ["adsorbate O to surface Y (which had bonds to 5 O), 2.84 Å"], "energy_from_the_same_zero_eV": -0.27}], "structure": {"about": "In Å, from the slab's nearest atom, with z along the outward normal.", "cell_ang": [[14.966, 0.0, 0.0], [-7.483, 12.961, 0.0], [0.0, 0.0, 25.0]], "adsorbate": ["O 2.68 -0.55 1.93", "O 1.52 -0.25 2.22"], "nearest_atoms_of_the_slab": ["Y 0.00 0.00 0.00", "Y 4.06 0.17 -0.34", "O 0.25 2.00 0.89", "O 3.97 -2.06 -0.51", "O 1.96 0.63 -0.92", "O 3.96 2.23 0.43", "O 0.56 -2.08 -0.76", "Y 2.19 -3.55 -0.15", "O -1.77 -1.22 0.57", "Y 1.97 2.91 -0.17"]}}, "orbital_levels_from_the_vacuum_eV": {"about": "A thin slab's edges differ from a thick crystal's, and may be those of either face. An empty level within 1.2 eV of the vacuum is left out.", "r²SCAN+rVV10": {"clean_slab_over_the_whole_zone": {"highest_filled": -5.7, "lowest_empty": -2.19}, "free_adsorbate": {"highest_filled": -7.38, "lowest_empty": -3.94}, "with_the_adsorbate_on_the_mesh": {"highest_filled": -5.73, "lowest_empty": -5.31, "shares_of_those_on_the_adsorbate": [0.0, 0.85]}}, "HSE06": {"clean_slab_over_the_whole_zone": {"highest_filled": -6.37, "lowest_empty": -1.99}, "free_adsorbate": {"highest_filled": -8.58, "lowest_empty": -3.29}, "with_the_adsorbate_on_the_mesh": {"highest_filled": -6.33, "lowest_empty": -5.0, "shares_of_those_on_the_adsorbate": [0.01, 0.9]}}}, "runs_below": "They are those on the slab with its adsorbate, and any that ran out of memory. The references' had like inputs, and are left out with their warnings. The first steps were stopped after six on purpose, which the DFT code can call a failure.", "run_times": ["search for poses with the learned potential PET-MAD-S 1.6.0 and D3 (122 atoms): 639 s on 16 vCPUs (Intel Xeon).", "r²SCAN+rVV10 first steps from several poses in the DFT code, 5 runs (122 atoms): 877 to 1,257 s each on 8 vCPUs (AMD EPYC).", "r²SCAN+rVV10 relaxation, 5 runs (122 atoms): 351 to 915 s each on 8 vCPUs (AMD EPYC).", "run in the DFT code that needed more memory: 192 s on 8 vCPUs (AMD EPYC).", "r²SCAN+rVV10 forces at displaced structures, for vibrations, in the DFT code (122 atoms): 1,232 s on 16 vCPUs (AMD EPYC).", "r²SCAN+rVV10 single point, 3 runs (122 atoms): 625 to 1,729 s each on 8 vCPUs (AMD EPYC).", "rev-vdW-DF2 and RPBE single points (122 atoms): 1,128 s on 8 vCPUs (AMD EPYC).", "HSE06 single point (122 atoms): 50 s on one H200.", "ωB97M-V single point (122 atoms): 177 s on one H200."]}